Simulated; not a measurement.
{"formula": "Tl2UTe3", "space_group": "C2/m", "property": "orbital make-up of the electronic states", "method": {"name": "r²SCAN+rVV10, with Löwdin's projections of the states", "program": "our DFT code", "known_error": "In our tests on 61 crystals, our DFT code and VASP agreed within 0.05 eV on a centre and 1 point on a share nine times in ten, but another choice of orbitals often changes a share by 10 to 60% of itself, and typically moves a centre by 0.1 eV, or by 0.3 for an early metal's d and 0.7 for a metal's p."}, "notes": ["Our DFT code projects the states on free atoms' orbitals, made orthogonal by Löwdin's method, and our own script averages over energy, so counts and shares are approximate.", "A shell's centre is the mean energy of the middle 80% of its filled states, over all its element's atoms, and its marks are the means around their 10% and 90% points. Its count includes its share of the bonds, so a formally empty shell has one too.", "Energies are from the Fermi level, and states are counted down to −12 eV, or −17 for Tl 6s, Tl 6p, U 6d, Te 5s and Te 5p. A shell may have gaps between its marks, so its centre is a mean and needn't be a level. Weight in a distant band can pull a mark far out, and the centre too.", "In reality the 5f states of U are much changed by spin–orbit coupling and by correlation, which are left out, so their figures are only a rough guide.", "Densities of states are of both spins, and are converged to about 5%, except beside narrow peaks and in dips. Those at the Fermi level are averaged over about 0.1 eV, so beside a steep edge they take in its tail.", "The rest of the states lies in shells that aren't named, such as most elements' outer s, or in no orbital, as between the atoms. Most metals' empty p shells aren't projected on, so their neighbours' counts and shares take in part of that weight.", "The d shell of U is wide enough to take in part of the neighbours' states, so its weight in the filled states and at the Fermi level can be too high.", "These states are calculated without spin–orbit coupling, which would split Te 5p and Tl 6p.", "The remaining notes are on the crystal's structure and ground state.", "A partly filled 5f shell has several states in r²SCAN, and a calculation can end in one that is up to 0.1 eV per atom above the lowest, with another gap and another ranking of the magnetic orders. In our tests, r²SCAN's volumes for metals with moments on uranium ran from 4% too small to 7% too large.", "DFT can miss strong correlation in the 5f bands of uranium, so the real states at the Fermi level may be quite different.", "The ground state's band edges weren't searched for again with spin–orbit coupling, so its gap with that may be too wide. The ground state's two gaps alone don't show whether spin–orbit coupling has inverted the bands.", "r²SCAN+rVV10 can give a metal moments that are too large, or that the real one lacks, and can choose the wrong order."], "caution": "The crystal's structure or ground state is in some doubt; see the notes after the results.", "values": {"filled_shells": {"Tl 6s": {"electrons_per_atom": 1.9, "centre_eV": -4.8, "lower_mark_eV": -6.2, "upper_mark_eV": -1.0}, "Tl 6p": {"electrons_per_atom": 1.1, "centre_eV": null, "lower_mark_eV": null, "upper_mark_eV": -1.4}, "U 6d": {"electrons_per_atom": 2.4, "centre_eV": null, "lower_mark_eV": null, "upper_mark_eV": -1.0}, "U 5f": {"electrons_per_atom": 2.9, "centre_eV": -0.73, "lower_mark_eV": -1.8, "upper_mark_eV": -0.2}, "Te 5s": {"electrons_per_atom": 1.7, "centre_eV": -10.67, "lower_mark_eV": -11.5, "upper_mark_eV": -8.9}, "Te 5p": {"electrons_per_atom": 4.3, "centre_eV": -2.14, "lower_mark_eV": -4.2, "upper_mark_eV": -1.0}}, "states_at_the_fermi_level_per_eV_per_atom": 0.17, "mean_states_per_eV_per_atom_in_ranges_from_the_fermi_level": {"−1.5 to 0 eV": 0.83, "−0.3 to 0 eV": 0.45, "0 to 0.3 eV": 0.17, "0 to 1.5 eV": 0.53}, "shares_at_the_fermi_level_percent": {"U 5f": 76, "Te 5p": 13, "U 6d": 6, "Tl 6p": 1, "Te 5s": 1, "Tl 6s": 1, "the rest": 2}, "states_at_the_fermi_level_per_eV_per_atom_of_its_element": {"Tl 6s": 0.003, "Tl 6p": 0.007, "U 6d": 0.066, "U 5f": 0.78, "Te 5s": 0.003, "Te 5p": 0.043}}, "structure": {"cell": {"a": 7.949, "b": 13.481, "c": 8.364, "beta": 107.54}, "sites": [["Tl", "2a", 0, 0, 0], ["Tl", "2d", 0, 0.5, 0.5], ["Tl", "4g", 0, 0.3474, 0], ["U", "4h", 0, 0.1697, 0.5], ["Te", "4i", 0.2075, 0, 0.7107], ["Te", "8j", 0.2404, 0.182, 0.2719]], "relaxed_in": "r²SCAN+rVV10", "starting_structure": "a calculated one from the Alexandria database"}, "ground_state": {"method": "r²SCAN+rVV10", "program": "our DFT code", "energy_above_hull_meV_per_atom": 0, "magnetic_order": "antiferromagnetic", "kind_of_order_is_decided_in_this_method": false}, "notes_on_the_results": {"notes": ["Part of Tl 6p lies far down, among the s bands, which pull its lower mark down to −10.7 eV, and can pull its centre too, which comes out at −3.77 eV, so neither is given as a value.", "Part of U 6d lies far down, among the s bands, which pull its lower mark down to −10.3 eV, and can pull its centre too, which comes out at −3.24 eV, so neither is given as a value.", "Within 1.5 eV of the Fermi level the density of states, per eV and atom and averaged over about 0.1 eV, is highest (1.54) at +1.45 eV. Within 1.5 eV of the Fermi level it is lowest (0.15) at +0.25 eV.", "The remaining notes are on the crystal's structure and ground state.", "The ground state's moments on uranium are the spins alone, without the orbital moments that spin–orbit coupling brings. The real moments on uranium, and their order, may be quite different, and in many such metals they vanish.", "The magnetic order is undecided, since the lowest states are too close to rank with confidence.", "The ground state's bands, in r²SCAN+rVV10, touch or overlap only slightly, and that functional can close a real gap."]}, "run_times": {"this_property": ["Our DFT code, r²SCAN+rVV10 single point with density of states (24 atoms, 108 k-points, 500-point k-mesh for the density of states, spin-polarised): 9.8 min on 16 vCPUs (AMD EPYC)."]}}